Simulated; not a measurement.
{"formula": "Zn2GeSiN4", "space_group": "P2_1", "property": "point defect", "of": {"defect": "Sb on Ge's site"}, "method": {"name": "HSE06 supercell at one k-point, with the atoms held where r²SCAN left them after a search in PBEsol, and corrected for its size", "program": "VASP 6.6.1, with our DFT code for the band gap and the permittivities, and pydefect 0.10.1 for the correction"}, "notes": ["Charges from +1 to −1 were calculated, in a supercell of 64 atoms whose images lie 9.7 Å apart. There, at one mean-value k-point, away from Γ, VASP relaxed twelve defect structures with PBEsol, and then, with r²SCAN, the best at each charge that the defect held. A relaxation stops, often at its first step in the second functional, once it is predicted to gain under 4 meV more in the first or 8 meV in the second, and that gain is counted. One that runs out of steps may have up to 50 meV left. The size correction (after Kumagai and Oba) uses a static permittivity of 9.3 to 10.1 by axis.", "Only the nearest neighbours are listed, so longer bonds may be left out.", "The remaining notes are on the crystal's structure and ground state.", "The gap in r²SCAN is typically 20 to 30% too narrow, by our tests."], "caution": "Some of these results are doubtful; see the notes after them.", "values": {"host_band_gap_eV": 4.16, "stable_charges": null, "transition_levels": [{"charges": "+1/-1", "above_valence_band_eV": null, "below_conduction_band_eV": null}]}, "structure": {"cell": {"a": 5.343, "b": 5.098, "c": 6.342, "beta": 90.25}, "sites": [["Zn", "2a", 0.0787, 0, 0.3721], ["Zn", "2a", 0.4106, 0.5009, 0.8788], ["Ge", "2a", 0.4245, 0.503, 0.3704], ["Si", "2a", 0.0742, -0.0011, 0.8786], ["N", "2a", 0.0573, 0.3423, 0.9035], ["N", "2a", 0.091, 0.4007, 0.3482], ["N", "2a", 0.3864, 0.8991, 0.8603], ["N", "2a", 0.4361, 0.8653, 0.3879]], "relaxed_in": "r²SCAN", "starting_structure": "a calculated one from the Materials Project"}, "ground_state": {"method": "r²SCAN", "program": "our DFT code", "energy_above_hull_meV_per_atom": 6, "magnetic_order": "none"}, "notes_on_the_results": {"notes": ["VASP then ran HSE06 on two of the defect's structures and on the perfect cell, with the atoms held. Those are the states that were stable in r²SCAN or might become so, and the hybrid hasn't tested any other charge. The valence-band top is the perfect cell's highest level, moved by r²SCAN's step from its k-point to the true top, and the gap of 4.2 eV is HSE06's by our DFT code.", "As the Fermi level rises through the gap, the defect's charge seems to go from +1 to −1. (+1/−1) isn't settled: at a charge of 0, the search for a trapped electron found only one that has at most a quarter of its orbital on any one atom, and whose depth this method can't give. Such a carrier can still be a small polaron that one atom shares with its neighbours. By r²SCAN or r²SCAN+rVV10, with the self-interaction taken out, most that we examined had over two thirds of their orbital on seven atoms. Whatever that state's energy, the charges +1 and −1 cross 3.65 eV above the valence-band top and 0.51 eV below the conduction-band bottom, so the donor level is at least that deep. The charge of −1 may not be stable at all, since the state at a charge of 0 may lie lower.", "Counting from the valence-band top, the study from r²SCAN's energies, in the same gap, has (+1/−1) unsettled at 3.59 eV. Not all of that study's levels are settled.", "At a charge of +1, it has 4 N at 1.97 Å, where Ge had 4 N at 1.85 Å. At a charge of −1, it has 3 N at 2.02 to 2.07 Å, where Ge had 4 N at 1.85 Å (of which 1 N is now 2.71 Å away), and one N atom has moved 1.0 Å away from the defect's site.", "HSE06 often makes so wide a gap too narrow, by a few tenths of an eV or, in the widest, by over 2 eV, so levels may lie further from one edge or both than is given, and one just inside the true gap may be missed."], "on_the_method": {"known_error": "Twenty donors' levels were 0.13 eV from measured ones on average, but the eight deeper than 0.1 eV were 0.3 off and the worst 1.2."}}, "run_times": {"this_property": ["Our DFT code, r²SCAN single point (16 atoms, 54 k-points): 17 s on 4 vCPUs (Intel Xeon Platinum 8259CL).", "Our DFT code, HSE06 single point with band energies (16 atoms, 36 k-points, bands at 3 k-points): 67 s on 16 vCPUs (Intel Xeon).", "Our DFT code, r²SCAN single point with band energies (16 atoms, 108 k-points, bands at 4 k-points): 25 s on 4 vCPUs (Intel Xeon 6975P-C).", "Our DFT code, r²SCAN DFPT Γ-point phonons, permittivity and Born charges with their ground state (16 atoms, 54 k-points, further k-points of its own for the field's response): 1.7 min on 4 vCPUs (Intel Xeon 6975P-C).", "pydefect, finite-size charge corrections, 18 runs: 1 to 3 s each on 4 vCPUs, summing to 36 s.", "Its runs, timed or not, include those on the perfect crystal, and the semilocal search for the defect's structures."]}}